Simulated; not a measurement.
{"material": "amorphous As₃₅Sb₁₂Te₅₃", "nominal_atomic_percent": {"As": 35.0, "Sb": 12.0, "Te": 53.0}, "how_its_cells_were_made": "A learned potential (a NEP) cooled 6 melts of about 100 atoms (starting temperature 1200 K) at 0.7 K/ps, under 0.3 GPa, and another, PET-MAD, annealed them. VASP, in r²SCAN+rVV10 without spin, then relaxed each glass's atoms and volume at 0 K. The melts were cooled under a load, which was chosen to bring six trial glasses near their measured densities. So fast a quench leaves more disorder than a real glass has, and the composition may really crystallise or unmix.", "cell": "Number 2 of 6. One cell's values scatter about the glass's.", "atoms_in_the_cell": {"As": 36, "Sb": 12, "Te": 54}, "structure": {"method": "A learned potential's quench, last relaxed in r²SCAN+rVV10 by our DFT code.", "cubic_cell_side_angstrom": 15.051, "positions_angstrom": {"As": [[13.02, 5.23, 4.13], [6.05, 5.95, 11.72], [0.45, 6.32, 12.59], [12.91, 6.74, 6.1], [10.56, 10.43, 7.4], [6.4, 4.32, 8.03], [11.55, 3.54, 7.35], [9.98, 6.46, 7.48], [13.45, 1.97, 7.36], [14.97, 4.61, 14.32], [11.45, 12.28, 13.32], [13.82, 7.94, 13.47], [2.28, 1.9, 0.57], [14.6, 1.11, 13.57], [4.34, 13.6, 5.78], [1.44, 3.41, 2.32], [8.26, 7.43, 3.35], [9.79, 10.84, 14.46], [11.65, 8.59, 4.93], [3.3, 5.51, 9.66], [15.05, 6.68, 2.01], [10.9, 7.51, 9.54], [1.38, 2.8, 13.47], [12.38, 9.16, 8.49], [7.77, 6.31, 8.71], [12.3, 10.32, 10.72], [4.11, 10.52, 0.2], [5.21, 1.89, 3.24], [8.6, 0.61, 0.23], [1.67, 5.35, 0.8], [9.21, 1.89, 2.36], [7.43, 6.43, 1.18], [9.5, 8.52, 6.18], [0.32, 0.33, 0.77], [2.25, 11.38, 1.61], [5.27, 4.12, 10.24]], "Sb": [[3.05, 9.96, 8.01], [1.04, 13.35, 7.13], [2.58, 2.53, 6.12], [10.48, 13.0, 2.51], [5.88, 12.96, 3.48], [13.76, 0.78, 4.34], [7.94, 9.92, 2.38], [4.73, 13.46, 9.7], [11.48, 3.68, 10.59], [14.91, 8.53, 5.72], [10.04, 13.43, 9.63], [4.72, 13.33, 13.82]], "Te": [[1.31, 11.73, 9.47], [3.79, 4.1, 3.38], [12.03, 14.0, 0.16], [11.49, 2.92, 13.28], [13.01, 6.05, 10.21], [2.52, 1.51, 8.82], [8.9, 10.85, 9.38], [8.07, 13.17, 0.82], [9.31, 13.47, 12.34], [4.14, 5.37, 7.17], [6.94, 0.14, 10.05], [1.35, 3.78, 9.86], [6.23, 8.37, 8.88], [7.24, 3.52, 2.82], [3.49, 13.7, 1.58], [1.52, 0.38, 4.41], [7.28, 8.25, 14.2], [6.09, 1.95, 12.19], [13.54, 1.84, 10.02], [12.83, 12.76, 9.92], [1.34, 7.68, 7.93], [2.74, 11.34, 12.99], [8.43, 0.17, 4.15], [9.82, 8.53, 13.18], [2.85, 7.34, 12.78], [8.47, 11.59, 4.59], [2.26, 11.27, 5.6], [5.54, 11.34, 11.41], [0.62, 12.18, 14.74], [3.25, 0.24, 12.27], [1.7, 7.46, 3.83], [5.96, 6.87, 4.6], [5.06, 10.24, 3.18], [0.62, 14.4, 11.94], [9.61, 1.85, 7.94], [13.32, 12.74, 6.57], [6.12, 12.47, 7.37], [13.6, 13.02, 3.74], [8.57, 5.33, 11.19], [10.34, 14.97, 6.13], [3.81, 7.89, 0.3], [5.63, 4.51, 13.85], [5.75, 9.19, 6.12], [14.87, 3.9, 6.31], [11.09, 10.32, 1.66], [14.68, 9.63, 11.62], [13.49, 1.95, 1.78], [11.54, 7.13, 2.76], [9.77, 5.38, 0.71], [6.04, 1.05, 14.95], [11.0, 3.67, 4.82], [8.75, 3.68, 13.7], [14.99, 8.93, 0.59], [5.31, 1.2, 5.85]]}}, "density": {"method": "The volume that VASP's r²SCAN+rVV10 gave after the learned potential's quench.", "known_error": "It was about 4% under the measured density in 32 chalcogenide glasses and films.", "g_per_cm3": 5.38}, "thermal_conductivity": {"method": "Calculated by the harmonic theory of Allen and Feldman, in r²SCAN+rVV10 without spin, by our plane-wave PAW DFT code. That relaxed the cell's atoms again at its volume, to 0.003 eV/Å, and found its force constants by perturbation theory, at 300 eV and Γ. They were interpolated to 4×4×4 wavevectors, with the long-ranged forces of the Born charges. A mode's diffusivity sums its couplings to the others by the heat flux, and we gave that sum's delta function a Gaussian's standard deviation of 0.3 meV, which is four spacings of the lower half of the modes. The modes have Bose–Einstein statistics, and the structure is frozen at every temperature. Anharmonicity, the long free paths of sound waves, any electrons' heat and a film's interfaces are left out.", "known_error": "It usually reads low, and it failed its check on changes. For about 35 chalcogenide glasses and films at room temperature, it gave a median of about 0.75 of the measured value, and 0.6 to 1.15 for eight in ten. Most bulk selenides read about 0.7, as did Ge₂Sb₂Te₅, the best-measured film, while one laboratory's films and two Te-rich glasses mostly read high. It followed the changes among bulk Ge–Ga–Se glasses, but among like tellurides it did worse than assuming none. Other temperatures are unchecked, and many such glasses soften or crystallise below 600 K.", "at_300_k_w_per_m_k": 0.13, "along_x_y_and_z_at_300_k_w_per_m_k": [0.122, 0.131, 0.138], "by_temperature_w_per_m_k": {"100 K": 0.123, "150 K": 0.127, "200 K": 0.129, "250 K": 0.13, "300 K": 0.13, "400 K": 0.131, "500 K": 0.131, "600 K": 0.131}}, "dielectric_response": {"method": "Perturbation theory in r²SCAN+rVV10 by our DFT code, on one shifted k-point, with the ions' part from the harmonic modes at Γ. One soft mode can dominate that part in a cell.", "known_error": "These weren't checked against measurements, and defect levels in a quenched cell's gap can inflate them. In 99 chalcogenide cells the electronic constant was a median 6% above that of a method in VASP, and the static one 9%. In this cell, the program warned that the k-points may be too few for this response.", "electronic_dielectric_constant": 16.2, "static_dielectric_constant": 28.5, "mean_born_charges_e": {"As": 0.53, "Sb": 3.04, "Te": -1.03}}, "run_times": ["r²SCAN+rVV10 relaxation, perturbation theory with a field and Allen–Feldman sums in our DFT code (102 atoms): 3,227 s on 16 vCPUs (AMD EPYC)."]}